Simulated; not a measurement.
{"formula": "NaTlNpTe3", "space_group": "P2_1/m", "property": "Mössbauer parameters", "of": {"nucleus": "237Np"}, "method": {"name": "r²SCAN+rVV10", "program": "dft", "known_error": "In our tests its isomer shifts missed 6 measured ones by 6 mm/s on average, of a range of 92."}, "notes": ["The parameters are for atoms at rest. They are calculated with harder PAW data than usual. Velocities are for the γ ray of 59.54 keV. The coupling is eQVzz, for the ground level's tabulated quadrupole moment Q of +3886 mb (Stone, IAEA, INDC(NDS)-0833, 2021).", "The isomer shift is against NpAl₂, from the density at the nucleus by a straight line that is fitted to the measured shifts of 6 sites. So few sites, of which only one is in a metal, make the known error itself unsure. The one of Np(VI) was missed by 16 mm/s when it was left out of the fit. We haven't compared this nucleus's calculated couplings with measured ones.", "Spin–orbit coupling is left out, which can move the gradients at and beside Tl, Np and Te. In our tests it moved some heavy elements' by next to nothing, and Bi's in Bi₂Se₃ by over half.", "The gradients are those of the magnetic state, whose order, uneven filling of the orbitals or slight distortion can give a site a gradient or an asymmetry that the structure's symmetry forbids.", "The remaining notes are on the crystal's structure and ground state.", "A partly filled 5f shell has several states in r²SCAN, and a calculation can end in one that is up to 0.1 eV per atom above the lowest, with another gap and another ranking of the magnetic orders.", "The ground state's moments on neptunium are the spins alone, without the orbital moments that spin–orbit coupling brings. The real moments on neptunium, and their order, may be quite different, or they may vanish.", "The ground state leaves out spin–orbit coupling, which may narrow or close its gap.", "r²SCAN+rVV10 can choose the wrong magnetic order, or give one to a crystal that really has none."], "caution": "The crystal's structure or ground state is in some doubt; see the notes after the results.", "structure": {"cell": {"a": 8.374, "b": 4.477, "c": 10.783, "beta": 93.45}, "sites": [["Na", "2e", 0.2392, 0.25, 0.4907], ["Tl", "2e", 0.933, 0.25, 0.8364], ["Np", "2e", 0.5818, 0.25, 0.182], ["Te", "2e", 0.294, 0.25, 0.9884], ["Te", "2e", 0.5729, 0.25, 0.6736], ["Te", "2e", 0.8916, 0.25, 0.3306]], "relaxed_in": "r²SCAN+rVV10", "starting_structure": "a calculated one from the Alexandria database"}, "values": {"sites": {"Np": {"isomer_shift_mm_per_s": 5, "quadrupole_coupling_mm_per_s": null}}}, "ground_state": {"method": "r²SCAN+rVV10", "program": "dft", "energy_above_hull_meV_per_atom": 59, "magnetic_order": "antiferromagnetic"}, "notes_on_the_results": {"notes": ["At Np the calculation gives a quadrupole coupling eQVzz of +11.27 mm/s, from Vzz = +5.76 at 69° to its shortest bond (to Te) and η = 0.06, with Vzz in 10²¹ V/m².", "No quadrupole coupling is given as a value, since the f shell may be partly filled, and this calculation can't be relied on for which of its orbitals are filled.", "No hyperfine field is given, since at Np it usually comes mostly from the 5f electrons' orbital moment, which needs spin–orbit coupling.", "The remaining notes are on the crystal's structure and ground state.", "Against the structure on which the magnetic orders were first compared, the lowest one's relaxation shifts atoms by up to 0.05 Å.", "In r²SCAN+rVV10, a gap as narrow as this crystal's is often half the real one, or less."]}, "run_times": {"this_property": ["r²SCAN+rVV10 single point with electric field gradients (24 atoms, 60 k-points, spin-polarised, 800 eV cutoff): 27 min on 16 vCPUs (Intel Xeon)."]}}